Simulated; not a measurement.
{"formula": "YCuZnAs2", "space_group": "P3m1", "property": "piezoelectric response", "method": {"name": "r²SCAN, from the Berry phases and stresses of strained cells, the Born charges and the vibrations at Γ, at 0 K", "program": "dft", "known_error": "In our tests of r²SCAN on three crystals like wurtzite, d₃₃ was 2 to 20% from the measured one, and a soft crystal's coefficients, or those whose electrons' and atoms' parts largely cancel, can be much further off."}, "notes": ["The coefficients are the independent ones of one domain, in Voigt's notation, with x along a and y in the plane of a and b. e is for a held strain, and d for a free crystal. Both change sign in the inverted crystal."], "caution": "The crystal's structure or ground state is in some doubt; see the notes after the results.", "values": {"largest_longitudinal_e_C_per_m2": 0.4, "largest_longitudinal_d_pC_per_N": 10.1, "largest_shear_d_pC_per_N": 26.1, "size_of_hydrostatic_d_pC_per_N": 0.6, "largest_longitudinal_g_mV_m_per_N": 41.2, "largest_thickness_coupling_k2_percent": 0.4, "largest_shear_thickness_coupling_k2_percent": 4.5, "largest_clamped_film_e31f_C_per_m2": 0.71, "largest_harvesting_figure_GPa": 2.1, "e_C_per_m2": {"e15": 0.42, "e22": -0.17, "e31": -0.04, "e33": -0.06}, "d_pC_per_N": {"d15": 26.1, "d22": -0.4, "d31": -0.1, "d33": -0.3}, "elastic_constants_GPa": {"C11": 169, "C12": 48.9, "C13": 46.7, "C33": 160, "C44": 15.9, "C14": 4.6}}, "structure": {"cell": {"a": 4.092, "c": 6.717}, "sites": [["Y", "1a", 0, 0, 0], ["Cu", "1b", "1/3", "2/3", 0.3427], ["Zn", "1c", "2/3", "1/3", 0.6059], ["As", "1b", "1/3", "2/3", 0.731], ["As", "1c", "2/3", "1/3", 0.2377]], "relaxed_in": "r²SCAN", "starting_structure": "a calculated one from the Materials Project"}, "ground_state": {"method": "r²SCAN", "program": "dft", "energy_above_hull_meV_per_atom": 9, "magnetic_order": "none"}, "notes_on_the_results": {"notes": ["The longitudinal e is largest in size along (x, y, z) = (0.00, −0.88, 0.48), at +0.40 C/m². Of that, −0.28 comes from the electrons with the atoms held, and +0.68 from the atoms' shifts, to which the vibration at 188 cm⁻¹ (58% As, 26% Zn and 11% Y, by kinetic energy) gives +0.41.", "A plate's most nearly longitudinal thickness vibration has a coupling k² of up to 0.4%, with the plate's normal along (x, y, z) = (0.00, −0.81, 0.59). Along it, the static permittivity with the cell held is 27.0, and the stiffness against stretching is 133 GPa. A shear thickness vibration's k² is up to 4.5%, with the normal along (x, y, z) = (0.00, 1.00, 0.01). Its motion is along (x, y, z) = (0.00, 0.03, 1.00), with an e of 0.41 C/m² in size and a stiffness at zero field of 15.8 GPa. The static permittivity along that normal is 26.0.", "In a film that its substrate holds in the plane, the transverse coefficient e₃₁,f, which is the charge on its faces for a stretch in the plane, is up to 0.71 C/m² in size, with the film's normal along (x, y, z) = (0.00, −0.94, 0.34). With that normal, e₃₁,f is −0.71 C/m² for a stretch along (x, y, z) = (0.00, 0.34, 0.94), against −0.30 for one across that. Of the −0.71, +0.23 comes from the electrons with the atoms held, and −0.94 from the atoms' shifts, to which the vibration at 188 cm⁻¹ (58% As, 26% Zn and 11% Y, by kinetic energy) gives −0.56. The harvesting figure e₃₁,f²/ε is up to 2.1 GPa, with the normal along (x, y, z) = (0.00, −0.94, 0.34), where the film's relative permittivity is 26.8.", "In size, the largest longitudinal d is 10.1 pC/N, along (x, y, z) = (0.00, −0.82, 0.57). The largest voltage coefficient g of a plate with electrodes on its faces, which is d over the free crystal's permittivity, both along its normal, is 41.2 mV m/N, along (x, y, z) = (0.00, −0.83, 0.56). The largest shear coefficient of any cut is 26.1 pC/N in size, with the field along any direction normal to c, and the shear in a plane that contains the field. The hydrostatic coefficient, which is the polarisation that an equal pressure on all sides gives, is 0.6 pC/N in size. For a field along the polar axis, in whichever sense gives the larger result, the least of the three principal strain coefficients is 0.1 pC/N. That is no further from zero than its error of 0.8 pC/N, so its sign isn't settled.", "The remaining notes are on the crystal's structure and ground state.", "In r²SCAN, a gap as narrow as this crystal's is often half the real one, or less."]}, "run_times": {"this_property": ["r²SCAN DFPT Γ-point phonons, permittivity and Born charges with their ground state (5 atoms, 450 k-points, 1,536-point k-mesh for the density and further k-points of its own for the field's response): 1.7 min on 16 vCPUs (AMD EPYC).", "r²SCAN single point with Berry-phase polarisation, 5 runs (5 atoms, 847 k-points): 17 to 36 s each on 4 vCPUs (AMD EPYC), summing to 2.6 min.", "Together these used 37 vCPU-minutes."]}}